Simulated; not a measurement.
{"material": "amorphous Hf₅₂Sr₁₉Si₁₈Zr₁₁ oxide", "nominal_atomic_percent": {"Hf": 18.51, "O": 64.41, "Si": 6.41, "Sr": 6.76, "Zr": 3.91}, "how_its_cells_were_made": "The learned potential PET-MAD-S 1.6 cooled 6 melts of about 101 atoms (starting temperature 4200 to 4500 K) at 93 to 98 K/ps, with its pressure corrected to DFT's, to 45% of their starting temperature, and then to 300 K in a few ps. VASP, in r²SCAN+rVV10 without spin, then relaxed each glass's atoms and volume at 0 K. Springs kept the hot anions from pairing. So fast a quench leaves more disorder than a real glass has, and the composition may really crystallise or unmix.", "cells": 6, "density": {"method": "The volume that VASP's r²SCAN+rVV10 gave after the learned potential's quench.", "known_error": "It was 4% from the measured density (root mean square) in 45 oxide glasses and dense films.", "g_per_cm3": 6.65}, "thermal_conductivity": {"method": "Calculated by the harmonic theory of Allen and Feldman, in r²SCAN+rVV10 without spin, by our plane-wave PAW DFT code. That relaxed each cell's atoms again at its volume, to 0.003 eV/Å, and found its force constants by perturbation theory, at 500 eV and Γ. They were interpolated to 4×4×4 wavevectors, with the long-ranged forces of the Born charges. A mode's diffusivity sums its couplings to the others by the heat flux, and we gave that sum's delta function a Gaussian's standard deviation of 1.1 meV, which is four spacings of the lower half of the modes. The modes have Bose–Einstein statistics, and the structure is frozen at every temperature. Anharmonicity, the long free paths of sound waves, any electrons' heat and a film's interfaces are left out.", "known_error": "It usually reads low, and it failed its check on films. For about 55 bulk oxide glasses at room temperature, it gave a median 0.8 of the measured value, and 0.65 to 1.1 for eight in ten. About a quarter of those were measured as diffusivities, which we multiplied by our own heat capacities. For 19 oxide and nitride films the median was 0.8 too, but that range was 0.5 to 1.6, and it predicted the changes between one laboratory's films no better than assuming none. In–Zn and In–Ga–Zn oxides read 0.45 to 0.75, and no oxide of Hf or Zr could be checked. Other temperatures are nearly unchecked, and the cold values can be much lower still, as Si₃N₄'s was at 100 K.", "numerical_tests": "In tests on three to fourteen oxide cells each, other k-points, a higher cutoff or HSE06 moved the value at 300 K by under 2%. Twice the atoms moved Al₂O₃'s by 2%, and SiO₂'s by −1 ± 8%. VASP's force constants, with our own sum, agreed within 3% in two cells.", "cautions": ["Some of these results are doubtful; see the notes after them."], "at_300_k_w_per_m_k": 0.666, "its_standard_error_over_the_cells": 0.03, "by_cell_at_300_k_w_per_m_k": {"1": 0.675, "2": 0.552, "3": 0.657, "4": 0.67, "5": 0.692, "6": 0.748}, "thermal_diffusivity_at_300_k_mm2_per_s": 0.296, "by_temperature_w_per_m_k": {"100 K": 0.359, "150 K": 0.476, "200 K": 0.561, "250 K": 0.622, "300 K": 0.666, "400 K": 0.721, "500 K": 0.752, "600 K": 0.771}, "notes_on_the_results": {"cautions": ["In cell 1, some interpolated modes away from Γ are imaginary, and are left out."]}}, "minimum_thermal_conductivity": {"method": "Cahill and Pohl's formula, for comparison, with the speeds of sound from Voigt's averages of VASP's r²SCAN+rVV10 elastic constants. For those a learned potential proposed how the ions follow a strain.", "known_error": "For about 75 oxides and nitrides, the value at 300 K was a median 1.0 times the measured one, and 0.7 to 1.6 for eight in ten. Such cells' Young's moduli average about a fifth under the measured ones, so the speeds are probably a tenth low.", "longitudinal_and_transverse_speeds_km_per_s": [4.6, 2.38], "at_300_k_w_per_m_k": 0.83, "at_high_temperature_w_per_m_k": 0.91}, "thermodynamics": {"method": "Our harmonic sums over the same r²SCAN+rVV10 modes of our DFT code, at constant volume.", "known_error": "They weren't checked against measurements. They leave out anharmonicity, expansion, the glass transition and the configurational entropy.", "heat_capacity_j_per_g_k": {"100 K": 0.147, "150 K": 0.215, "200 K": 0.267, "250 K": 0.307, "300 K": 0.337, "400 K": 0.377, "500 K": 0.401, "600 K": 0.415}, "vibrational_entropy_at_300_k_j_per_k_and_mole_of_atoms": 20.3, "zero_point_energy_mev_per_atom": 71.4}, "vibrations": {"method": "Our sums over the same harmonic r²SCAN+rVV10 modes and Allen–Feldman diffusivities of our DFT code, with the cells pooled. A participation ratio is 1 where all atoms share a mode's energy equally.", "known_error": "They weren't checked against measurements. In four cells of various glasses, VASP's wavenumbers agreed within about 5 cm⁻¹ (root mean square). So small a cell describes the lowest band poorly, and overstates a localised mode's participation ratio.", "columns": ["per cent of the modes", "their mean diffusivity in mm²/s", "per cent of the conductivity at 300 K", "their mean participation ratio at Γ", "per cent of the infrared intensity at Γ, by the Born charges of every cell"], "by_wavenumber_per_cm": {"0 to 100": [10.6, 0.515, 24.7, 0.22, 1.0], "100 to 200": [19.4, 0.332, 28.1, 0.3, 4.8], "200 to 300": [15.1, 0.243, 14.9, 0.36, 12.9], "300 to 400": [12.6, 0.244, 11.2, 0.31, 18.2], "400 to 500": [12.0, 0.229, 8.6, 0.27, 18.5], "500 to 600": [11.5, 0.239, 7.3, 0.27, 16.2], "600 to 700": [6.1, 0.241, 3.2, 0.2, 7.0], "700 to 800": [4.7, 0.16, 1.3, 0.13, 5.0], "800 to 900": [3.2, 0.065, 0.3, 0.07, 4.4], "900 to 1000": [3.2, 0.101, 0.3, 0.08, 7.6], "1000 to 1100": [1.5, 0.095, 0.1, 0.05, 3.8], "1100 to 1200": [0.2, 0.076, 0.0, 0.02, 0.7]}}, "dielectric_response": {"method": "Perturbation theory in r²SCAN+rVV10 by our DFT code, on a shifted 2×2×2 mesh, with the ions' part from the harmonic modes at Γ. One soft mode can dominate that part in a cell, so these are medians over every cell.", "known_error": "These weren't themselves checked against measurements. In 356 oxide cells both constants were a median 2% above those of a method in VASP, whose static constant erred by about 25% against measured oxides. That one was 1.6 to 1.8 times too high for five of nine films with much La or Zr, and only 0.4 to 0.6 of the four highest measured constants, those of Nb₂O₅, SrTa₂O₆, LaLuO₃ and a bismuth borate.", "electronic_dielectric_constant": 3.69, "static_dielectric_constant": 14.8, "mean_born_charges_e": {"Hf": 4.66, "O": -2.24, "Si": 3.33, "Sr": 2.6, "Zr": 4.83}}, "run_times": ["r²SCAN+rVV10 relaxation, perturbation theory with a field and Allen–Feldman sums in our DFT code, 6 runs (99 to 101 atoms): 648 to 829 s each on 16 vCPUs (AMD EPYC)."]}